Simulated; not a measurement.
{"material": "amorphous Ta₀.₉Ca₀.₁O₂.₃₅ on SiGe₃", "family": "amorphous insulators on silicon, germanium and other cubic channels", "design": {"channel": "SiGe3", "host": "Ta", "guest": "Ca", "share": 0.1, "nitrogen": 0}, "what": "one periodic stack of amorphous Ta₀.₉Ca₀.₁O₂.₃₅ and SiGe₃(001), with two interfaces", "formula": "Ca4Ta32Ge64O100Si24", "method": "A stack is periodic, with two abrupt interfaces on SiGe₃(001), and has no native oxide, interlayer, hydrogen or fixed charge. The insulator has just enough extra anions to take the electrons of the faces' cut bonds. The channel is an unstrained, ordered cell of eight atoms, and not a random alloy. The insulator was melted and quenched between the faces by the learned potential PET-MAD, with every mass set to 25 u, under restraints that keep the channel whole, its back bonds free of anions, the anions apart and the film unpolarised. Then r²SCAN relaxed it for up to about eight steps at one k-point, with the channel's inner planes held, and lined up the two sides by the potentials at their atoms. The insulator's edges are medians over 6 cells of the glass alone, which PET-MAD quenched and r²SCAN relaxed. They are from PBE0 with 1/ε∞ of exact exchange, in one snapshot of PET-MAD's zero-point and 300 K vibrations. The channel's edges are HSE06's at r²SCAN's lattice, with the valence edge raised as spin–orbit coupling raises r²SCAN's. The code is our DFT code, but for the channel's lattice and spin–orbit shift and the glass's ε∞, which are VASP's.", "check_against_measurements": {"summary": "This method failed its check, against internal photoemission from one group on 12 channels and photoemission from seven groups on silicon. Between channels, a change in the insulator's conduction edge over the channel's valence edge was 0.68 eV off (root mean square), where 0.5 was allowed and predicting no change gives 0.70. A change of insulator was 0.69 eV off for electrons, against 0.64, and 0.87 for holes, against 0.92. Without silica, both were about twice as far off as predicting no change. Against internal photoemission, the conduction edges of insulators other than silica lay 0.5 eV too low on silicon, on average, and 0.5 eV too high on germanium. Barriers for holes were 0.7 eV too high on average, and Al₂O₃'s and HfO₂'s on silicon 0.9 to 2.3 eV too high. Nine of the alloy channels weren't compared, SiGe among them. The channel's gap, which the barrier for electrons subtracts, is unchecked, as are the density, the permittivity and the bonds.", "properties": {}}, "caveats": ["The potential feels no long-range field, and it sets where the ions near the interface end up, and so the interface's dipole. Melting eight pairs again in r²SCAN moved their mean barriers by up to 0.7 eV, and the standard errors leave that out.", "A stack has a gap if r²SCAN gives it over 0.3 eV at its one k-point. The others are averaged in, and the mean is unsound if they are the majority.", "By our own rule, a cell is partly crystallised if its cations' strongest Bragg peak is over half a perfect crystal's. Glassy ones have 0.15 to 0.4 of it, and some lie between.", "The hybrid's gaps of these glasses can miss those of real films by about 2 eV either way. Silica's is 9.9 eV against a measured 8.9 (Afanas'ev and Stesmans, 2000)."], "this_stack": {"electron_barrier_ev": 1.638, "hole_barrier_ev": 3.271, "r2scan_gap_at_one_k_point_ev": 0.752}, "mean_of_all_stacks": {"electron_barrier_ev": 1.217, "hole_barrier_ev": 3.693, "percent_with_a_gap": 100.0}, "partly_crystallised": false, "strongest_bragg_peak_of_the_cations": 0.296, "mean_atom_of_the_channel_faces": {"bonds_to_insulator_anions": 2.062, "bonds_to_insulator_cations": 0.0, "bonds_along_the_face": 0.0, "share_with_under_four_bonds": 0.062}, "largest_force_left_ev_angstrom": 0.077, "quench_ps": 13.8, "structure_from_learned_potential": {"lattice_angstrom": [[11.229, 0.0, 0.0], [0.0, 11.229, 0.0], [0.0, 0.0, 33.833]], "sites_fractional": [["Ge", 0.0113, 0.9928, 0.421], ["Ge", 0.31, 0.2883, 0.4151], ["Ge", 0.9934, 0.4761, 0.4112], ["Ge", 0.2846, 0.7997, 0.4161], ["Ge", 0.5017, 0.9953, 0.4045], ["Ge", 0.7073, 0.2025, 0.4182], ["Ge", 0.5084, 0.5014, 0.4032], ["Ge", 0.7102, 0.71, 0.4189], ["Ge", 0.3767, 0.1309, 0.3691], ["Ge", 0.3684, 0.6353, 0.3731], ["Ge", 0.869, 0.1075, 0.3786], ["Ge", 0.871, 0.6228, 0.3763], ["Si", 0.1435, 0.372, 0.3753], ["Si", 0.1332, 0.8864, 0.3732], ["Si", 0.6366, 0.364, 0.3715], ["Si", 0.6314, 0.8622, 0.3716], ["Si", 0.2489, 0.0044, 0.331], ["Si", 0.2489, 0.5032, 0.3328], ["Si", 0.7505, 0.9939, 0.3329], ["Si", 0.753, 0.4963, 0.3326], ["Ge", 0.9991, 0.2456, 0.3367], ["Ge", 0.0039, 0.7529, 0.335], ["Ge", 0.5057, 0.2537, 0.3299], ["Ge", 0.4997, 0.7499, 0.3309], ["Ge", 0.1264, 0.1236, 0.2904], ["Ge", 0.3736, 0.3764, 0.2904], ["Ge", 0.1264, 0.6236, 0.2904], ["Ge", 0.3736, 0.8764, 0.2904], ["Ge", 0.6264, 0.1236, 0.2904], ["Ge", 0.8736, 0.3764, 0.2904], ["Ge", 0.6264, 0.6236, 0.2904], ["Ge", 0.8736, 0.8764, 0.2904], ["Ge", 0.0014, 0.9986, 0.248], ["Ge", 0.2486, 0.2514, 0.248], ["Ge", 0.0014, 0.4986, 0.248], ["Ge", 0.2486, 0.7514, 0.248], ["Ge", 0.5014, 0.9986, 0.248], ["Ge", 0.7486, 0.2514, 0.248], ["Ge", 0.5014, 0.4986, 0.248], ["Ge", 0.7486, 0.7514, 0.248], ["Ge", 0.3736, 0.1236, 0.2065], ["Ge", 0.3736, 0.6236, 0.2065], ["Ge", 0.8736, 0.1236, 0.2065], ["Ge", 0.8736, 0.6236, 0.2065], ["Si", 0.1264, 0.3764, 0.2065], ["Si", 0.1264, 0.8764, 0.2065], ["Si", 0.6264, 0.3764, 0.2065], ["Si", 0.6264, 0.8764, 0.2065], ["Si", 0.2486, 0.9986, 0.1659], ["Si", 0.2486, 0.4986, 0.1659], ["Si", 0.7486, 0.9986, 0.1659], ["Si", 0.7486, 0.4986, 0.1659], ["Ge", 0.0014, 0.2514, 0.1659], ["Ge", 0.0014, 0.7514, 0.1659], ["Ge", 0.5014, 0.2514, 0.1659], ["Ge", 0.5014, 0.7514, 0.1659], ["Ge", 0.1264, 0.1236, 0.1245], ["Ge", 0.3736, 0.3764, 0.1245], ["Ge", 0.1264, 0.6236, 0.1245], ["Ge", 0.3736, 0.8764, 0.1245], ["Ge", 0.6264, 0.1236, 0.1245], ["Ge", 0.8736, 0.3764, 0.1245], ["Ge", 0.6264, 0.6236, 0.1245], ["Ge", 0.8736, 0.8764, 0.1245], ["Ge", 0.0045, 0.997, 0.084], ["Ge", 0.2485, 0.2482, 0.0813], ["Ge", 0.0084, 0.494, 0.0794], ["Ge", 0.2505, 0.7491, 0.0802], ["Ge", 0.5036, 0.9953, 0.0815], ["Ge", 0.7468, 0.2503, 0.0821], ["Ge", 0.5005, 0.5037, 0.0799], ["Ge", 0.7551, 0.7422, 0.0822], ["Ge", 0.3623, 0.1078, 0.0413], ["Ge", 0.3771, 0.6304, 0.0349], ["Ge", 0.8763, 0.1211, 0.0445], ["Ge", 0.882, 0.6213, 0.0384], ["Si", 0.1324, 0.3689, 0.0358], ["Si", 0.1313, 0.8829, 0.0424], ["Si", 0.6211, 0.3696, 0.0405], ["Si", 0.6338, 0.8688, 0.0429], ["Si", 0.221, 0.0243, 0.9912], ["Si", 0.2835, 0.4712, 0.9976], ["Si", 0.7799, 0.971, 0.008], ["Si", 0.7695, 0.4712, 0.0051], ["Ge", 0.0043, 0.2235, 0.9974], ["Ge", 0.9922, 0.7771, 0.9989], ["Ge", 0.4754, 0.2511, 0.0007], ["Ge", 0.5053, 0.7785, 0.9926], ["O", 0.5345, 0.3509, 0.8063], ["O", 0.2297, 0.5352, 0.9581], ["O", 0.9325, 0.0311, 0.8419], ["O", 0.5649, 0.0339, 0.8976], ["O", 0.5939, 0.0971, 0.4315], ["O", 0.0474, 0.2667, 0.4997], ["O", 0.7485, 0.1342, 0.6992], ["Ta", 0.1966, 0.1613, 0.5953], ["O", 0.4605, 0.2368, 0.7425], ["O", 0.8138, 0.9838, 0.6021], ["O", 0.3748, 0.9415, 0.6822], ["Ta", 0.6451, 0.5901, 0.9157], ["Ca", 0.6746, 0.8438, 0.6197], ["O", 0.5766, 0.9873, 0.7501], ["O", 0.2968, 0.2274, 0.4629], ["O", 0.9729, 0.0294, 0.6674], ["Ta", 0.2637, 0.2528, 0.8602], ["O", 0.2137, 0.7638, 0.46], ["O", 0.8699, 0.8759, 0.9879], ["Ta", 0.4101, 0.0183, 0.9249], ["O", 0.2346, 0.1905, 0.5433], ["Ta", 0.5539, 0.5659, 0.6312], ["Ta", 0.1236, 0.8244, 0.5051], ["O", 0.7451, 0.4434, 0.7414], ["O", 0.3822, 0.3733, 0.984], ["O", 0.6041, 0.4783, 0.5908], ["Ta", 0.2579, 0.6064, 0.6668], ["O", 0.9794, 0.9001, 0.4605], ["Ta", 0.5958, 0.1315, 0.7264], ["O", 0.6859, 0.7075, 0.88], ["O", 0.0419, 0.0748, 0.7701], ["O", 0.2212, 0.7321, 0.635], ["O", 0.8145, 0.3081, 0.8213], ["O", 0.9253, 0.3929, 0.446], ["O", 0.2234, 0.7807, 0.5441], ["O", 0.8906, 0.475, 0.6769], ["Ta", 0.4172, 0.0566, 0.6396], ["O", 0.2148, 0.8946, 0.9681], ["Ca", 0.7895, 0.5463, 0.5738], ["O", 0.5154, 0.7162, 0.6119], ["Ta", 0.1519, 0.8459, 0.917], ["O", 0.2163, 0.6645, 0.8004], ["O", 0.786, 0.5008, 0.8899], ["O", 0.1282, 0.8602, 0.8586], ["O", 0.7481, 0.2477, 0.4655], ["Ca", 0.3558, 0.8163, 0.5904], ["O", 0.3084, 0.6555, 0.7177], ["Ta", 0.7816, 0.6535, 0.8343], ["Ta", 0.374, 0.3375, 0.7747], ["O", 0.1809, 0.6774, 0.8918], ["Ta", 0.9757, 0.1142, 0.8914], ["O", 0.4381, 0.6661, 0.8251], ["O", 0.5268, 0.7451, 0.7529], ["O", 0.9957, 0.4913, 0.9332], ["O", 0.7816, 0.7344, 0.5522], ["O", 0.2301, 0.1076, 0.7277], ["Ta", 0.9016, 0.1636, 0.6805], ["O", 0.7129, 0.2906, 0.9236], ["Ca", 0.0811, 0.8984, 0.632], ["O", 0.2968, 0.0997, 0.9572], ["O", 0.0737, 0.5182, 0.853], ["O", 0.5251, 0.1305, 0.6752], ["O", 0.467, 0.909, 0.9642], ["O", 0.7134, 0.045, 0.9732], ["O", 0.3567, 0.1972, 0.6167], ["Ta", 0.1687, 0.1566, 0.4896], ["O", 0.9969, 0.708, 0.502], ["Ta", 0.9447, 0.959, 0.7918], ["O", 0.5027, 0.9676, 0.6055], ["O", 0.0953, 0.0915, 0.9932], ["O", 0.8107, 0.0882, 0.9005], ["Ta", 0.7508, 0.5523, 0.6939], ["O", 0.4102, 0.5089, 0.7725], ["Ta", 0.3731, 0.6936, 0.7696], ["O", 0.9909, 0.8903, 0.5433], ["O", 0.7397, 0.7632, 0.799], ["Ta", 0.6693, 0.1262, 0.9279], ["Ta", 0.0078, 0.4092, 0.6398], ["Ta", 0.6756, 0.8329, 0.7401], ["O", 0.0138, 0.2494, 0.7138], ["O", 0.2519, 0.0025, 0.6179], ["O", 0.7334, 0.5126, 0.9595], ["O", 0.8984, 0.2668, 0.6381], ["O", 0.3691, 0.1552, 0.8835], ["O", 0.6496, 0.5283, 0.8193], ["Ta", 0.8769, 0.3041, 0.4976], ["Ta", 0.7005, 0.372, 0.7877], ["O", 0.6799, 0.2211, 0.7658], ["O", 0.6665, 0.8665, 0.6887], ["O", 0.0432, 0.7524, 0.9492], ["O", 0.8143, 0.942, 0.7587], ["O", 0.1739, 0.9939, 0.5013], ["O", 0.8637, 0.3705, 0.988], ["Ta", 0.8557, 0.3822, 0.9283], ["O", 0.7569, 0.7566, 0.465], ["O", 0.5188, 0.5121, 0.8897], ["O", 0.5193, 0.1781, 0.9554], ["O", 0.766, 0.688, 0.725], ["O", 0.1275, 0.2924, 0.6216], ["O", 0.1301, 0.5019, 0.6676], ["O", 0.9624, 0.226, 0.9443], ["O", 0.7962, 0.9626, 0.518], ["O", 0.0958, 0.1169, 0.4382], ["O", 0.8744, 0.5253, 0.8062], ["Ta", 0.8949, 0.0323, 0.5592], ["O", 0.5935, 0.4988, 0.6844], ["O", 0.941, 0.313, 0.8811], ["O", 0.723, 0.6302, 0.6423], ["O", 0.0524, 0.3198, 0.7957], ["O", 0.4008, 0.9006, 0.4317], ["O", 0.1196, 0.1714, 0.865], ["O", 0.9304, 0.7047, 0.8531], ["O", 0.5714, 0.6863, 0.9541], ["Ta", 0.1289, 0.2222, 0.7533], ["O", 0.0494, 0.076, 0.5861], ["Ta", 0.0971, 0.7143, 0.8351], ["Ta", 0.9585, 0.4007, 0.8312], ["Ta", 0.2594, 0.9417, 0.7211], ["O", 0.3431, 0.4006, 0.836], ["O", 0.8328, 0.4355, 0.522], ["O", 0.2134, 0.3704, 0.8989], ["Ta", 0.1409, 0.5168, 0.9104], ["O", 0.3822, 0.5284, 0.6427], ["O", 0.0489, 0.9867, 0.9161], ["O", 0.0248, 0.8147, 0.7922], ["O", 0.2707, 0.217, 0.8019], ["O", 0.1346, 0.8724, 0.6989], ["O", 0.314, 0.9071, 0.9005], ["O", 0.2373, 0.351, 0.7413], ["O", 0.4119, 0.4022, 0.4297], ["Ta", 0.8528, 0.8037, 0.5096], ["O", 0.9716, 0.4938, 0.5979], ["Ta", 0.4819, 0.5102, 0.8333], ["O", 0.6036, 0.5976, 0.4316], ["O", 0.8606, 0.1887, 0.5393], ["O", 0.3126, 0.8545, 0.7655]]}, "structure_after_r2scan": {"lattice_angstrom": [[11.229, 0.0, 0.0], [0.0, 11.229, 0.0], [0.0, 0.0, 33.833]], "sites_fractional": [["Ge", 0.009, 0.9966, 0.4182], ["Ge", 0.3098, 0.2917, 0.4145], ["Ge", 0.9834, 0.4677, 0.4077], ["Ge", 0.2798, 0.8004, 0.4165], ["Ge", 0.4969, 0.994, 0.4044], ["Ge", 0.6981, 0.2043, 0.4178], ["Ge", 0.5074, 0.5044, 0.4036], ["Ge", 0.7052, 0.7147, 0.4169], ["Ge", 0.3736, 0.1311, 0.3696], ["Ge", 0.3664, 0.6362, 0.3739], ["Ge", 0.8627, 0.1109, 0.3792], ["Ge", 0.8664, 0.6231, 0.3759], ["Si", 0.1443, 0.3741, 0.3749], ["Si", 0.1311, 0.8854, 0.373], ["Si", 0.6322, 0.3659, 0.3717], ["Si", 0.6269, 0.8642, 0.3707], ["Si", 0.2475, 0.0037, 0.3308], ["Si", 0.2493, 0.5043, 0.3322], ["Si", 0.7494, 0.9942, 0.3325], ["Si", 0.7509, 0.4947, 0.332], ["Ge", 0.9975, 0.2461, 0.3365], ["Ge", 0.0032, 0.7515, 0.3344], ["Ge", 0.504, 0.2527, 0.3297], ["Ge", 0.4975, 0.7493, 0.3305], ["Ge", 0.1264, 0.1236, 0.2904], ["Ge", 0.3736, 0.3764, 0.2904], ["Ge", 0.1264, 0.6236, 0.2904], ["Ge", 0.3736, 0.8764, 0.2904], ["Ge", 0.6264, 0.1236, 0.2904], ["Ge", 0.8736, 0.3764, 0.2904], ["Ge", 0.6264, 0.6236, 0.2904], ["Ge", 0.8736, 0.8764, 0.2904], ["Ge", 0.0014, 0.9986, 0.248], ["Ge", 0.2486, 0.2514, 0.248], ["Ge", 0.0014, 0.4986, 0.248], ["Ge", 0.2486, 0.7514, 0.248], ["Ge", 0.5014, 0.9986, 0.248], ["Ge", 0.7486, 0.2514, 0.248], ["Ge", 0.5014, 0.4986, 0.248], ["Ge", 0.7486, 0.7514, 0.248], ["Ge", 0.3736, 0.1236, 0.2065], ["Ge", 0.3736, 0.6236, 0.2065], ["Ge", 0.8736, 0.1236, 0.2065], ["Ge", 0.8736, 0.6236, 0.2065], ["Si", 0.1264, 0.3764, 0.2065], ["Si", 0.1264, 0.8764, 0.2065], ["Si", 0.6264, 0.3764, 0.2065], ["Si", 0.6264, 0.8764, 0.2065], ["Si", 0.2486, 0.9986, 0.1659], ["Si", 0.2486, 0.4986, 0.1659], ["Si", 0.7486, 0.9986, 0.1659], ["Si", 0.7486, 0.4986, 0.1659], ["Ge", 0.0014, 0.2514, 0.1659], ["Ge", 0.0014, 0.7514, 0.1659], ["Ge", 0.5014, 0.2514, 0.1659], ["Ge", 0.5014, 0.7514, 0.1659], ["Ge", 0.1264, 0.1236, 0.1245], ["Ge", 0.3736, 0.3764, 0.1245], ["Ge", 0.1264, 0.6236, 0.1245], ["Ge", 0.3736, 0.8764, 0.1245], ["Ge", 0.6264, 0.1236, 0.1245], ["Ge", 0.8736, 0.3764, 0.1245], ["Ge", 0.6264, 0.6236, 0.1245], ["Ge", 0.8736, 0.8764, 0.1245], ["Ge", 0.0018, 0.0001, 0.0832], ["Ge", 0.2464, 0.2504, 0.0816], ["Ge", 0.0046, 0.4965, 0.0799], ["Ge", 0.2464, 0.7537, 0.0808], ["Ge", 0.501, 0.9978, 0.0819], ["Ge", 0.7462, 0.2528, 0.0827], ["Ge", 0.4962, 0.5094, 0.0813], ["Ge", 0.753, 0.7442, 0.0824], ["Ge", 0.3641, 0.1147, 0.041], ["Ge", 0.3697, 0.6331, 0.0355], ["Ge", 0.872, 0.1241, 0.0428], ["Ge", 0.8803, 0.625, 0.0378], ["Si", 0.1266, 0.3718, 0.0363], ["Si", 0.1338, 0.891, 0.0411], ["Si", 0.6216, 0.3809, 0.0432], ["Si", 0.6301, 0.8699, 0.0429], ["Si", 0.2227, 0.0303, 0.9925], ["Si", 0.2751, 0.4755, 0.9985], ["Si", 0.7752, 0.971, 0.0076], ["Si", 0.7668, 0.4762, 0.0051], ["Ge", 0.0021, 0.2281, 0.9965], ["Ge", 0.9929, 0.7823, 0.0005], ["Ge", 0.476, 0.2684, 0.0064], ["Ge", 0.504, 0.7703, 0.9942], ["O", 0.5348, 0.3642, 0.7998], ["O", 0.2217, 0.5334, 0.9577], ["O", 0.9152, 0.0298, 0.8416], ["O", 0.5416, 0.0378, 0.9026], ["O", 0.5863, 0.0983, 0.4315], ["O", 0.0268, 0.2498, 0.4962], ["O", 0.7431, 0.1231, 0.6942], ["Ta", 0.1884, 0.178, 0.5913], ["O", 0.4489, 0.2302, 0.7433], ["O", 0.8039, 0.0058, 0.601], ["O", 0.3642, 0.954, 0.6787], ["Ta", 0.6354, 0.587, 0.9146], ["Ca", 0.6665, 0.8644, 0.618], ["O", 0.5797, 0.0058, 0.7525], ["O", 0.2915, 0.2344, 0.4625], ["O", 0.9814, 0.0465, 0.6631], ["Ta", 0.2497, 0.2464, 0.8592], ["O", 0.2053, 0.7684, 0.461], ["O", 0.8704, 0.8796, 0.9887], ["Ta", 0.3879, 0.9963, 0.9252], ["O", 0.2262, 0.2056, 0.5397], ["Ta", 0.5589, 0.5846, 0.6264], ["Ta", 0.1108, 0.8324, 0.5043], ["O", 0.7458, 0.483, 0.7391], ["O", 0.3782, 0.3813, 0.9864], ["O", 0.6125, 0.4984, 0.5861], ["Ta", 0.2619, 0.6173, 0.663], ["O", 0.9744, 0.9127, 0.4601], ["Ta", 0.5924, 0.1421, 0.7228], ["O", 0.6723, 0.7106, 0.8804], ["O", 0.0454, 0.0677, 0.7737], ["O", 0.2302, 0.7468, 0.6327], ["O", 0.8081, 0.3095, 0.8133], ["O", 0.9146, 0.3757, 0.44], ["O", 0.2007, 0.79, 0.5462], ["O", 0.8949, 0.5063, 0.6738], ["Ta", 0.4067, 0.0708, 0.6368], ["O", 0.2217, 0.9139, 0.9606], ["Ca", 0.7891, 0.5702, 0.5637], ["O", 0.5125, 0.7331, 0.6072], ["Ta", 0.139, 0.8511, 0.9143], ["O", 0.2087, 0.6728, 0.7993], ["O", 0.7748, 0.5039, 0.889], ["O", 0.1078, 0.8613, 0.857], ["O", 0.7319, 0.2505, 0.4661], ["Ca", 0.3533, 0.8307, 0.585], ["O", 0.3066, 0.6593, 0.7154], ["Ta", 0.7702, 0.663, 0.8349], ["Ta", 0.3648, 0.3351, 0.7744], ["O", 0.1688, 0.6798, 0.8903], ["Ta", 0.957, 0.1147, 0.8901], ["O", 0.4284, 0.6684, 0.8234], ["O", 0.5198, 0.7544, 0.7529], ["O", 0.9879, 0.4937, 0.9314], ["O", 0.7633, 0.7635, 0.5484], ["O", 0.2143, 0.1106, 0.724], ["Ta", 0.8955, 0.1696, 0.6787], ["O", 0.7093, 0.2923, 0.9206], ["Ca", 0.0791, 0.9076, 0.6266], ["O", 0.314, 0.1042, 0.96], ["O", 0.0616, 0.5233, 0.8513], ["O", 0.515, 0.1431, 0.673], ["O", 0.4589, 0.8924, 0.9632], ["O", 0.7044, 0.0358, 0.9718], ["O", 0.3454, 0.2131, 0.6153], ["Ta", 0.1618, 0.157, 0.4861], ["O", 0.9779, 0.7228, 0.5029], ["Ta", 0.937, 0.9557, 0.7919], ["O", 0.4946, 0.9844, 0.6027], ["O", 0.1012, 0.1056, 0.989], ["O", 0.7951, 0.0927, 0.9012], ["Ta", 0.7546, 0.5812, 0.6903], ["O", 0.3925, 0.512, 0.7724], ["Ta", 0.3635, 0.6987, 0.7681], ["O", 0.9781, 0.9121, 0.541], ["O", 0.7334, 0.7751, 0.7996], ["Ta", 0.6517, 0.1303, 0.9305], ["Ta", 0.0016, 0.4281, 0.6352], ["Ta", 0.6638, 0.8479, 0.7392], ["O", 0.9925, 0.2451, 0.7187], ["O", 0.2448, 0.0169, 0.6132], ["O", 0.7302, 0.5129, 0.9589], ["O", 0.8931, 0.2885, 0.6407], ["O", 0.3436, 0.1424, 0.884], ["O", 0.64, 0.541, 0.8171], ["Ta", 0.8628, 0.3099, 0.4954], ["Ta", 0.7008, 0.3971, 0.7826], ["O", 0.6767, 0.2611, 0.7509], ["O", 0.641, 0.88, 0.6881], ["O", 0.0456, 0.7567, 0.9507], ["O", 0.8118, 0.9508, 0.7569], ["O", 0.1736, 0.9977, 0.5004], ["O", 0.8575, 0.3719, 0.9884], ["Ta", 0.8458, 0.3836, 0.9286], ["O", 0.7479, 0.7774, 0.4618], ["O", 0.51, 0.5115, 0.887], ["O", 0.5377, 0.2081, 0.9626], ["O", 0.7681, 0.717, 0.7219], ["O", 0.1174, 0.3114, 0.6156], ["O", 0.1316, 0.516, 0.6606], ["O", 0.955, 0.2329, 0.9431], ["O", 0.789, 0.9924, 0.5146], ["O", 0.1042, 0.1158, 0.4335], ["O", 0.8596, 0.5291, 0.8071], ["Ta", 0.8834, 0.0558, 0.5579], ["O", 0.6022, 0.5171, 0.6789], ["O", 0.9239, 0.3141, 0.8788], ["O", 0.7218, 0.6614, 0.6389], ["O", 0.048, 0.3227, 0.7967], ["O", 0.3973, 0.8991, 0.4322], ["O", 0.1022, 0.1722, 0.8633], ["O", 0.918, 0.7088, 0.8544], ["O", 0.5634, 0.6755, 0.9555], ["Ta", 0.1191, 0.2192, 0.7543], ["O", 0.0404, 0.094, 0.583], ["Ta", 0.0847, 0.7117, 0.8339], ["Ta", 0.9467, 0.4012, 0.8305], ["Ta", 0.2485, 0.9462, 0.7176], ["O", 0.3457, 0.3876, 0.8348], ["O", 0.8337, 0.4544, 0.5139], ["O", 0.2022, 0.3729, 0.8956], ["Ta", 0.1337, 0.5195, 0.9096], ["O", 0.3891, 0.5423, 0.6396], ["O", 0.0326, 0.989, 0.9154], ["O", 0.0089, 0.8063, 0.7907], ["O", 0.2613, 0.212, 0.8006], ["O", 0.1263, 0.8748, 0.6946], ["O", 0.3022, 0.8908, 0.894], ["O", 0.2277, 0.347, 0.7409], ["O", 0.4124, 0.4034, 0.43], ["Ta", 0.8401, 0.8304, 0.5063], ["O", 0.9593, 0.5094, 0.5932], ["Ta", 0.4739, 0.5123, 0.8304], ["O", 0.6015, 0.6024, 0.4322], ["O", 0.8416, 0.215, 0.5425], ["O", 0.3026, 0.8588, 0.7621]]}, "definitions": "The barrier for holes is the channel's valence edge less the insulator's, and that for electrons is the insulator's conduction edge less the channel's. By our own rule, the glass's valence edge passes over one filled level for every 20 anions, which in oxides usually puts it 0.2 to 0.7 eV under the highest, and with nitrogen can put it further. Its conduction edge passes over up to as many empty levels that are spread over fewer than ten atoms.", "run_times": ["r²SCAN and HSE06 on the channel's crystal in our DFT code (8 atoms): 227 s on 16 vCPUs (AMD EPYC).", "melt, quench and vibrations of the glass with PET-MAD, 6 runs (97 atoms): 1,862 to 2,019 s each on 4 vCPUs (AMD EPYC).", "r²SCAN relaxation of the glass in our DFT code, 6 runs (97 atoms): 222 to 972 s each on 16 vCPUs (Intel Xeon).", "levels of the glass in our DFT code, once with HSE06 and twice with dielectric-dependent PBE0, 6 runs (97 atoms): 283 to 725 s each on 16 vCPUs (Intel Xeon).", "melt and quench of the insulator on the channel with PET-MAD, 10 runs (224 atoms): 659 to 1,259 s each on 16 vCPUs (AMD EPYC, Intel Xeon).", "r²SCAN relaxation of the stack in our DFT code, 10 runs (224 atoms): 256 to 827 s each on 16 vCPUs (AMD EPYC, Intel Xeon)."]}